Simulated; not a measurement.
{"formula": "Zr2Pt2GaSb", "space_group": "I-42d", "property": "point defect", "of": {"defect": "Sb vacancy"}, "method": {"name": "DD-RSH-CAM supercell at one k-point, with the atoms held where r²SCAN left them after a search in PBEsol, and corrected for its size", "program": "VASP 6.6.1, with our DFT code for the band gap and the permittivities, and pydefect 0.10.1 for the correction"}, "notes": ["Each charge's spin was chosen at a k-point that splits degenerate levels, and in PBEsol unless another came close there, so a higher one may be the true one.", "The remaining notes are on the crystal's structure and ground state.", "In an intermetallic compound, boride, carbide or silicide of a transition metal, the gap in r²SCAN can be too wide as well as too narrow.", "With spin–orbit coupling a gap in r²SCAN is usually too narrow, so it needn't be nearer the real one than the gap without."], "caution": "Some of these results are doubtful; see the notes after them.", "structure": {"cell": {"a": 6.292, "c": 12.567}, "sites": [["Zr", "8c", 0, 0, 0.2446], ["Pt", "8d", 0.2443, 0.25, 0.125], ["Ga", "4a", 0, 0, 0], ["Sb", "4b", 0, 0, 0.5]], "relaxed_in": "r²SCAN", "starting_structure": "a calculated one from the Open Quantum Materials Database"}, "values": {"host_band_gap_eV": 1.22, "stable_charges": [1, 0, -1, -2, -3], "transition_levels": [{"charges": "+1/0", "above_valence_band_eV": 0.52, "below_conduction_band_eV": 0.7}, {"charges": "0/-1", "above_valence_band_eV": 0.72, "below_conduction_band_eV": 0.5}, {"charges": "-1/-2", "above_valence_band_eV": 0.93, "below_conduction_band_eV": 0.28}, {"charges": "-2/-3", "above_valence_band_eV": 1.16, "below_conduction_band_eV": 0.06}]}, "ground_state": {"method": "r²SCAN", "program": "our DFT code", "energy_above_hull_meV_per_atom": 0, "magnetic_order": "none"}, "notes_on_the_results": {"notes": ["Charges from +3 to −3 were calculated, in a supercell of 60 atoms whose images lie 11.8 Å apart. There, at one mean-value k-point, away from Γ, VASP relaxed 17 defect structures with PBEsol, and then, with r²SCAN, the best at each charge that the defect held. A relaxation stops, often at its first step in the second functional, once it is predicted to gain under 4 meV more in the first or 8 meV in the second, and that gain is counted. One that runs out of steps may have up to 50 meV left. The size correction (after Kumagai and Oba) uses a static permittivity of 20.", "VASP then ran DD-RSH-CAM on five of the defect's structures and on the perfect cell, with the atoms held. Those are the states that were stable in r²SCAN or might become so, and the hybrid hasn't tested any other charge. The valence-band top is the perfect cell's highest level, moved by r²SCAN's step from its k-point to the true top, and the gap of 1.2 eV is DD-RSH-CAM's by our DFT code. These values leave out spin–orbit coupling, which narrows the ground state's gap by 0.13 eV. DD-RSH-CAM's share of exact exchange falls from 100% at short range to 6% at long range, which is the inverse of the crystal's electronic permittivity, and is half way between at 0.4 Å. Where a band edge is made of d levels whose shell isn't full, DD-RSH-CAM's gap can be far too wide: by 1 to 3 eV in the monoxides from MnO to NiO (Liu et al., 2020, J. Phys.: Condens. Matter 32, 015502). In our tests it is 0.7 eV too wide in TiO₂, whose shell is empty, and in LiCoO₂, whose cobalt has no moment, it is 6.5 eV where HSE06 gives 4.2.", "As the Fermi level rises through the gap, the defect's charge goes from +1 to 0, then −1, then −2, then −3. (+1/0) lies 0.52 eV above the valence-band top and 0.70 eV below the conduction-band bottom. (0/−1) lies 0.72 eV above the valence-band top and 0.50 eV below the conduction-band bottom. (−1/−2) lies 0.93 eV above the valence-band top and 0.28 eV below the conduction-band bottom. (−2/−3) lies 1.16 eV above the valence-band top and 0.06 eV below the conduction-band bottom.", "Counting from the valence-band top, the study from r²SCAN's energies, in HSE06's gap of 1.4 eV, has (+1/0) at 0.60 eV; (0/−1) at 0.81 eV; (−1/−2) at 1.02 eV; (−2/−3) at 1.26 eV. That puts (+1/0) 0.80 eV, (0/−1) 0.59 eV, (−1/−2) 0.39 eV and (−2/−3) 0.14 eV below HSE06's conduction-band bottom. Not all of that study's levels are settled.", "At a charge of +1, its 4 nearest Pt (at first 2.74 Å away) move by under 0.05 Å on average, and its 6 nearest Zr (at first 3.15 to 3.21 Å away) move by under 0.05 Å on average. At a charge of 0, with one unpaired electron and 57% of the atoms' spin on six Zr, its 4 nearest Pt (at first 2.74 Å away) move by under 0.05 Å on average, and its 6 nearest Zr (at first 3.15 to 3.21 Å away) move about 0.05 Å inwards. At a charge of −1, its 4 nearest Pt (at first 2.74 Å away) move by under 0.05 Å on average, and its 6 nearest Zr (at first 3.15 to 3.21 Å away) move about 0.05 Å inwards. At a charge of −2, with three unpaired electrons and 59% of the atoms' spin on six Zr and one Pt, its 4 nearest Pt (at first 2.74 Å away) move about 0.05 Å outwards, and its 6 nearest Zr (at first 3.15 to 3.21 Å away) move about 0.1 Å inwards. At a charge of −3, with two unpaired electrons, its 4 nearest Pt (at first 2.74 Å away) move about 0.05 Å outwards, and its 6 nearest Zr (at first 3.15 to 3.21 Å away) move about 0.1 Å inwards.", "This method has missed carriers that trap themselves on low-spin Co in its oxides, so it may miss one on Pt here, and a level near a band edge may in truth be deeper. That near the conduction-band bottom, and at so high a charge, (−1/−2) and (−2/−3) may not lie in the gap at all, given the error of the correction for the cell's size.", "In r²SCAN another spin lay about as low at a charge of −1 and −2. The hybrid wasn't run with that spin, so such a charge may be more stable than it seems here.", "The charges 0, −1 and −2 are stable by 0.11 eV at most, which is within this method's error, so they may not all be stable."], "on_the_method": {"known_error": "This sort of defect wasn't checked systematically, but donors' levels deeper than 0.1 eV were 0.4 eV from measured ones on average, and anion vacancies' 0.2 eV."}}, "run_times": {"this_property": ["Our DFT code, r²SCAN DFPT permittivity and Born charges with their ground state (12 atoms, 5×5×5 k-mesh, further k-points of its own for the field's response): 22 s on 16 vCPUs (AMD EPYC).", "Our DFT code, RPA@r²SCAN dielectric matrix at one q-point with its ground state (12 atoms, 4 k-points, 1,038 empty bands, 150 eV screening cutoff): 48 s on 16 vCPUs (Intel Xeon).", "Our DFT code, DD-RSH-CAM single point (12 atoms, 75 k-points): 42 s on 16 vCPUs (AMD EPYC).", "Our DFT code, DD-RSH-CAM's screened stand-in single point with band energies (12 atoms, 75 k-points, bands at 2 k-points): 76 s on 16 vCPUs (AMD EPYC).", "Our DFT code, r²SCAN single point (12 atoms, 36 k-points): 10 s on 4 vCPUs (AMD EPYC).", "Our DFT code, HSE06 single point with band energies (12 atoms, 75 k-points, bands at 2 k-points): 2.3 min on 16 vCPUs (AMD EPYC).", "Our DFT code, r²SCAN single point with band energies (12 atoms, 75 k-points, bands at 4 k-points): 13 s on 4 vCPUs (AMD EPYC).", "Our DFT code, r²SCAN DFPT Γ-point phonons, permittivity and Born charges with their ground state (12 atoms, 5×5×5 k-mesh, further k-points of its own for the field's response): 69 s on 16 vCPUs (AMD EPYC).", "pydefect, finite-size charge corrections, 25 runs: 2 to 3 s each on 4 vCPUs (AMD EPYC), summing to 57 s.", "Its runs, timed or not, include those on the perfect crystal, and the semilocal search for the defect's structures."]}}